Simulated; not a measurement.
{"formula": "BaGa3Cr9O19", "space_group": "P6_3mc", "property": "band gap", "method": {"name": "HSE06, without phonons or spin–orbit coupling", "program": "dft", "known_error": "In our tests on 44 magnetic insulators of 3d metals, HSE06 missed the measured gap, mostly an edge of absorption, by 0.7 eV on average, and was usually too wide."}, "notes": ["Whether the gap is direct is judged in the zone of the magnetic cell, which is twice as large as the crystal's primitive cell and folds its bands.", "Excitations within a partly filled d shell can absorb light far below this gap.", "The remaining notes are on the crystal's structure and ground state.", "r²SCAN+U can choose the wrong magnetic order, or give one to a crystal that really has none."], "caution": "The crystal's structure or ground state is in some doubt; see the notes after the results.", "values": {"band_gap_eV": 3.68, "gap_type": "direct", "least_direct_gap_eV": 3.68, "sizes_of_the_largest_moments_within_atomic_spheres_μB": {"Cr": 2.44}}, "structure": {"cell": {"a": 5.815, "c": 22.897}, "sites": [["Ba", "2b", "1/3", "2/3", 0.0006], ["Ga", "2a", 0, 0, 0.0114], ["Ga", "2b", "1/3", "2/3", 0.2803], ["Ga", "2b", "1/3", "2/3", 0.7249], ["Cr", "2a", 0, 0, 0.2522], ["Cr", "2b", "1/3", "2/3", 0.444], ["Cr", "2b", "1/3", "2/3", 0.5609], ["Cr", "6c", 0.1675, 0.8325, 0.8588], ["Cr", "6c", 0.1687, 0.8313, 0.146], ["O", "2a", 0, 0, 0.101], ["O", "2a", 0, 0, 0.4014], ["O", "2b", "1/3", "2/3", 0.1976], ["O", "2b", "1/3", "2/3", 0.8068], ["O", "6c", 0.1569, 0.8431, 0.7], ["O", "6c", 0.1569, 0.8431, 0.304], ["O", "6c", 0.1816, 0.8184, 0.5033], ["O", "6c", 0.4957, 0.5043, 0.1035], ["O", "6c", 0.4968, 0.5032, 0.9012]], "relaxed_in": "r²SCAN+U (U = 1 eV on Cr)", "starting_structure": "a guess, made by putting other elements into another crystal's structure, and relaxing or resizing it with learned potentials"}, "ground_state": {"method": "r²SCAN+U", "program": "dft", "energy_above_hull_meV_per_atom": 0, "band_gap_eV": 2.26, "magnetic_order": "antiferromagnetic"}, "notes_on_the_results": {"notes": ["The remaining notes are on the crystal's structure and ground state.", "In its magnetic order, a distortion strains the crystal by up to 0.2% and shifts atoms by up to 0.02 Å, which is averaged out in the structure that is given."]}, "run_times": {"this_property": ["HSE06 single point with band energies (128 atoms, 6 k-points, bands at 2 k-points, spin-polarised): 11 min on 32 vCPUs (Intel Xeon)."]}}